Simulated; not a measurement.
{"fragment": "CH3C(CH2)NH2", "formula": "C3H7N", "face": "CoSi₂(111)", "about": "Part of a network of reactions for the thermal atomic layer deposition of CoSi2 on itself. The slab was cut from the crystal at rev-vdW-DF2's lattice (a = 5.349 Å), and is 10.7 Å thick, with its lowest 50% of atoms held and Si outermost. In rev-vdW-DF2 it had the lowest surface energy of 18 endings of 9 low-index faces that aren't polar, each in its smallest cell, at chemical potentials midway between those of the film's equilibria with its two neighbouring solids. In rev-vdW-DF2's tests of this slab with Cl, CO and an adatom, a finer k-mesh than the energies' moved an energy of adsorption by up to 0.02 eV (1.6%), a wider cell (where the site was the same) by 0.01 eV (1.2%), and more held layers by 0.09 eV (7.5%), where the percentages are of those energies' mean size.", "method": "Plane-wave PAW DFT. rev-vdW-DF2 made the structures and vibrations, from starts that learned potentials proposed, and r²SCAN+rVV10, optB88-vdW and RPBE are single points on those structures. optB88-vdW is close kin to rev-vdW-DF2, so their agreement shows little, and RPBE has no dispersion, so it binds large fragments too weakly. A star marks what is adsorbed. Each fragment is alone in its cell on a clean face, where a film that grows is crowded and rough. Energies are electronic, with no zero-point energy unless they say so. The slab is Co36Si72, with its lowest 54 atoms held, in a cell of 1.12 nm² by 27.5 Å, with a dipole correction. Its k-mesh is 2×2 shifted for structures and 3×3 shifted for energies, which are extrapolated from a Gaussian smearing of 0.2 eV. Each energy had a search for lower electronic states. rev-vdW-DF2's also tested for a magnet, and the other methods have spin only where it found one. Free molecules and solids were relaxed in rev-vdW-DF2 too, in cells and meshes of their own, and each method has one cutoff for them and the slab. Atoms count as bonded within 1.22 times the sum of their covalent radii plus 0.1 Å, and hollows of different stacking aren't told apart. Wavenumbers are with the slab held still, so by the reduced mass the stretch of a bond to one of its atoms is too low, by up to about half where that atom is much the lighter.", "search": "The learned potential PET-MAD relaxed 112 starts, which were made by docking it at random sites. It then tried 64 changes to the lowest. Another learned potential relaxed 144 more starts. DFT relaxed 5 of the proposed structures.", "known_errors": ["Against 9 binding energies of H, O and small molecules on Ru, Rh and Ir, derived from measurements, the mean absolute error was 0.33 eV (29% of the mean size) in rev-vdW-DF2, 0.49 (43%) in r²SCAN+rVV10, 0.33 (29%) in optB88-vdW and 0.29 (25%) in RPBE. In rev-vdW-DF2, all of them were too strong. RPBE's error is mostly that of NH₃ and two alkanes, which it binds too weakly or not at all. In rev-vdW-DF2, 7 differences between them of over 0.2 eV (0.61 on average) were 25% off, and 100% had the right sign. So rev-vdW-DF2 missed our pass mark (0.2 eV and 25%, with differences under 50% off and 85% right in sign). Trends between faces are barely tested. No measured case had a halogen, a precursor or a large ligand, or was on Mo or a compound.", "A random 75 early fragments were searched again, about three times as hard and from another seed. In rev-vdW-DF2 that found a state over 0.1 eV lower (3% of a mean formation energy) in 6 of them, by at most 0.8 eV. The larger ones among them had had about 50 to 65 starts on PET-MAD, where later ones have 112."], "adsorption_energy_eV": {"reaction": "CH3C(CH2)NH2(g) → CH3C(CH2)NH2*", "rev-vdW-DF2": -1.17, "r²SCAN+rVV10": -1.41, "optB88-vdW": -1.16, "RPBE": -0.36, "range": "1.05 eV, 102% of their mean size (0.25 eV without RPBE)", "signs": "agree"}, "formation_energy_eV": {"reaction": "3 CH4(g) + NH3(g) → CH3C(CH2)NH2* + 4 H2(g)", "rev-vdW-DF2": 2.07, "r²SCAN+rVV10": 2.23, "optB88-vdW": 2.05, "RPBE": 3.28, "range": "1.23 eV, 51% of their mean size (0.18 eV without RPBE)", "signs": "agree"}, "desorption": {"about": "Whole, by detailed balance with an ideal gas, assuming that every collision sticks with no barrier, on 15 sites a nm². It may react sooner. The adsorbate's atoms vibrate harmonically on a rigid slab, with imaginary modes and those under 50 cm⁻¹ raised to that, which understates the entropy of what is loosely bound.", "°C": [200, 300, 400], "rev-vdW-DF2_zero_point_change_on_adsorbing_eV": 0.05, "free_energy_of_adsorption_at_10_Pa_eV": {"rev-vdW-DF2": [0.14, 0.4, 0.65], "r²SCAN+rVV10": [-0.11, 0.15, 0.41], "optB88-vdW": [0.14, 0.4, 0.66]}, "log10_rate_constant_per_s": {"rev-vdW-DF2": [5.5, 7.5, 8.8], "r²SCAN+rVV10": [2.9, 5.3, 7.0], "optB88-vdW": [5.5, 7.5, 8.9], "range": [2.6, 2.2, 1.9]}, "unbound_at_this_structure_or_too_weakly_bound_for_a_rate_in": ["RPBE"]}, "in_rev-vdW-DF2": {"bonded": "C to 1 Si", "bonds_to_the_slab_Å": {"C1–Si(s)": [2.06]}, "own_bonds_Å": {"C1–C4": 1.43, "C4–C5": 1.49, "C4–N9": 1.32}, "bader_charge_e": 0.06, "bader_charges_e": {"C1": -0.43, "C4": 0.55, "C5": 0.02, "N9": -1.15}, "work_function_eV": {"clean": 5.15, "with_it": 3.77}, "largest_move_of_a_slab_atom_Å": 0.06, "wavenumbers_cm-1": "44 66 96 105 133 144 308 410 463 508 589 628 751 852 940 987 1006 1058 1069 1336 1371 1399 1417 1441 1499 1613 2934 2989 2990 3025 3070 3302 3498", "poses_and_their_eV_above_it_on_the_structures_mesh": [["C to 1 Si", 0.0], ["C to 1 Si; C to 1 Co; N to 1 Si", 0.22], ["C to 1 Si (×2); N to 1 Si", 0.35]], "structure_Å": "C1 0.00 0.00 2.09; H2 -0.22 1.05 2.30; H3 -0.88 -0.65 2.20; C4 1.20 -0.48 2.70; C5 2.23 0.47 3.22; H6 2.33 1.32 2.53; H7 3.22 -0.01 3.34; H8 1.90 0.86 4.19; N9 1.44 -1.78 2.77; H10 0.83 -2.43 2.26; H11 2.37 -2.12 2.99; Si(s) 0.26 -0.08 0.04"}, "run_times": ["a search for a fragment's poses with the learned potential PET-MAD (119 atoms): 1,142 s on 16 vCPUs (AMD EPYC).", "relaxations with a learned potential, and not DFT (119 atoms): 29 s on one shared H100.", "rev-vdW-DF2 relaxation of a slab, 6 runs (108 to 119 atoms): 32 to 339 s each on 16 vCPUs (AMD EPYC).", "rev-vdW-DF2 single point on a slab, with a search for lower electronic states, 3 runs (108 to 119 atoms): 19 to 525 s each on 16 vCPUs (AMD EPYC).", "r²SCAN+rVV10 single point on a slab, with a search for lower electronic states, 2 runs (108 to 119 atoms): 115 to 143 s each on 16 vCPUs (AMD EPYC).", "optB88-vdW single point on a slab, with a search for lower electronic states, 2 runs (108 to 119 atoms): 45 to 50 s each on 16 vCPUs (AMD EPYC).", "RPBE single point on a slab, with a search for lower electronic states, 2 runs (108 to 119 atoms): 34 to 35 s each on 16 vCPUs (AMD EPYC).", "rev-vdW-DF2 force constants of an adsorbate by finite differences in the DFT code, 2 runs (119 atoms): 504 to 529 s each on 16 vCPUs (AMD EPYC)."]}